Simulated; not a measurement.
{"formula": "C15H12N2O2", "space_group": "P2_1", "property": "relaxed structure and formation energy", "method": {"name": "r²SCAN+rVV10", "program": "dft", "known_error": "On molecular and organic crystals with hydrogen in our tests, none with a Hubbard U, it put 14 formation energies 0.1 eV per atom below their measured enthalpies, and made volumes 5% too small, on average. Its competing phases and elements may have used any of our builds. Put on one zero, their energies agreed within 0.13 meV per atom in nine of ten, but about one magnetic run in fifty ended in another state."}, "notes": ["The hull is built from a list of measured and predicted phases of these elements, in the same method. Most of those were relaxed by a learned potential and then loosely by DFT, which in a few left the potential's cell as it was.", "The formation energy leaves out zero-point energy, which matters with so much hydrogen.", "The cohesive energy is relative to free atoms, and not to free molecules.", "An organic compound can lie far above the hull and still keep, since its bonds change only over high barriers.", "The groups are judged by their atoms' distances, and leave out bonds to metals.", "A label such as C1 counts that element's sites, in the structure's order.", "The formation energy is relative to graphite, H₂ molecules, O₂ molecules and N₂ molecules.", "Our list of phases has no other structure of this formula, so none was compared.", "In a crystal of molecules, the gap in r²SCAN+rVV10 was typically 35 to 45% narrower than by G₀W₀ in our tests."], "values": {"formation_energy_eV_per_atom": -0.1, "energy_above_hull_meV_per_atom": 225, "cohesive_energy_eV_per_atom": 5.23, "band_gap_eV": 2.89, "gap_is_direct": false, "least_direct_gap_eV": 3.01, "density_g_per_cm3": 1.47, "volume_Å3_per_atom": 9.18, "magnetic_order": "none", "covalent_groups_of_non_metals_per_formula_unit": {"C15H12N2O2": 1}, "dimensions_of_bonding": 0, "is_polar": true, "nearest_neighbours_Å": {"C–H": 1.08, "C–O": 1.22, "C–N": 1.33, "C–C": 1.37, "N–N": 1.37}, "neighbours": {"C1, C2, C3, C4, C5, C8, C10 and C11": "1 H at 1.08 to 1.09 Å and 2 C at 1.37 to 1.40 Å (C–C–C 118 to 121°)", "C6 and C9": "1 N at 1.37 to 1.39 Å and 2 C at 1.38 to 1.47 Å", "C7 and C12": "3 C at 1.40 to 1.47 Å", "C13": "2 O at 1.22 and 1.35 Å and 1 C at 1.44 Å", "C14": "3 H at 1.09 Å and 1 O at 1.43 Å", "C15": "1 H at 1.08 Å, 1 N at 1.33 Å and 1 C at 1.40 Å (N–C–C 113°)", "H1, H2, H3, H4, H5, H6, H7, H8, H9, H10, H11 and H12": "1 C at 1.08 to 1.09 Å", "O1": "1 C at 1.22 Å", "O2": "2 C at 1.35 and 1.43 Å (115° apart)", "N1": "1 N at 1.37 Å and 2 C at 1.37 and 1.39 Å", "N2": "1 C at 1.33 Å and 1 N at 1.37 Å (C–N–N 104°)"}, "lowest_mixture_of_other_formulas": [{"formula": "C", "share_of_atoms": 0.468}, {"formula": "NH3·H2O", "space_group": "Pbca", "share_of_atoms": 0.452, "formation_energy_eV_per_atom": -0.675}, {"formula": "CH4", "space_group": "I-43m", "share_of_atoms": 0.081, "formation_energy_eV_per_atom": -0.258, "structure_is_from": "the Materials Project"}], "energy_above_that_mixture_meV_per_atom": 225}, "structure": {"cell": {"a": 3.726, "b": 14.109, "c": 10.9, "beta": 96.38}, "sites": [["C", "2a", 0.0249, 0, 0.0039], ["C", "2a", 0.0587, 0.1931, 0.6419], ["C", "2a", 0.0618, 0.2809, 0.585], ["C", "2a", 0.0682, 0.0877, 0.9467], ["C", "2a", 0.098, 0.9166, 0.9464], ["C", "2a", 0.18, 0.0931, 0.8307], ["C", "2a", 0.2043, 0.183, 0.765], ["C", "2a", 0.2117, 0.359, 0.6493], ["C", "2a", 0.2251, 0.9214, 0.8305], ["C", "2a", 0.3545, 0.2618, 0.8295], ["C", "2a", 0.3605, 0.3492, 0.7713], ["C", "2a", 0.3455, 0.8556, 0.7472], ["C", "2a", 0.3738, 0.7544, 0.7633], ["C", "2a", 0.4495, 0.1121, 0.3258], ["C", "2a", 0.4447, 0.9109, 0.6494], ["H", "2a", -0.0017, 0.6523, 0.0078], ["H", "2a", 0.055, 0.7876, 0.51], ["H", "2a", 0.0757, 0.4987, 0.9066], ["H", "2a", 0.0658, 0.6328, 0.4072], ["H", "2a", 0.0599, 0.8479, 0.987], ["H", "2a", 0.2122, 0.4276, 0.6041], ["H", "2a", 0.2547, 0.0938, 0.2471], ["H", "2a", 0.2931, 0.5783, 0.6854], ["H", "2a", 0.3552, 0.0904, 0.4126], ["H", "2a", 0.4699, 0.2534, 0.9248], ["H", "2a", 0.4858, 0.4092, 0.8213], ["H", "2a", 0.4457, 0.3861, 0.4323], ["O", "2a", 0.2889, 0.7096, 0.8515], ["O", "2a", 0.4915, 0.2128, 0.3338], ["N", "2a", 0.2599, 0.0094, 0.776], ["N", "2a", 0.3946, 0.0029, 0.6648]], "relaxed_in": "r²SCAN+rVV10", "before_relaxation": {"source": "a measured one from the Crystallography Open Database", "space_group": "P2_1", "cell": {"a": 3.862, "b": 14.204, "c": 11.055, "beta": 95.73}, "sites": [["C", "2a", 0.0232, 0, 0.0012], ["C", "2a", 0.0454, 0.1943, 0.646], ["C", "2a", 0.0522, 0.281, 0.5906], ["C", "2a", 0.0555, 0.0871, 0.9441], ["C", "2a", 0.1026, 0.9184, 0.9454], ["C", "2a", 0.1683, 0.0942, 0.8312], ["C", "2a", 0.1924, 0.1844, 0.7656], ["C", "2a", 0.2024, 0.3578, 0.6513], ["C", "2a", 0.2286, 0.9236, 0.8307], ["C", "2a", 0.3417, 0.2617, 0.8269], ["C", "2a", 0.3481, 0.3477, 0.7694], ["C", "2a", 0.3543, 0.8592, 0.7492], ["C", "2a", 0.3833, 0.7587, 0.765], ["C", "2a", 0.4402, 0.117, 0.3257], ["C", "2a", 0.4474, 0.9148, 0.6528], ["H", "2a", 0.0028, 0.6428, 0.015], ["H", "2a", 0.0482, 0.788, 0.4909], ["H", "2a", 0.0552, 0.4978, 0.9201], ["H", "2a", 0.0584, 0.6418, 0.3968], ["H", "2a", 0.0734, 0.8592, 0.9832], ["H", "2a", 0.2053, 0.4172, 0.6121], ["H", "2a", 0.2774, 0.1011, 0.2549], ["H", "2a", 0.3352, 0.5865, 0.6818], ["H", "2a", 0.3466, 0.0949, 0.3998], ["H", "2a", 0.4399, 0.2554, 0.9088], ["H", "2a", 0.4536, 0.4002, 0.8115], ["H", "2a", 0.4592, 0.3894, 0.4165], ["O", "2a", 0.3048, 0.7141, 0.8515], ["O", "2a", 0.4871, 0.2178, 0.3318], ["N", "2a", 0.2561, 0.011, 0.7777], ["N", "2a", 0.3928, 0.0063, 0.6674]]}}, "measured": ["Measured at 200 K: a = 3.862 Å, b = 14.204 Å, c = 11.055 Å and β = 95.73° (Wu et al., Organometallics, 2016; COD 4088284). The relaxed volume is 5.6% smaller. In the measured cell, the relaxed fractional coordinates put every atom but H within 0.08 Å of its measured place, and every H within 0.22 Å. A measured place of H is often rough, above all where it was found with X-rays, which hardly see H and put it too near the atom that it is bonded to."], "notes_on_the_results": {"notes": ["DFT reaches this structure both by itself and after a learned potential has taken the relaxation's first steps. No distortion of lower symmetry was looked for, except any that an order of spins or orbitals brings, so the crystal may be unstable against one.", "Its volume ends 6% smaller than in the measured structure from which it began. The calculation leaves out thermal and zero-point expansion.", "The strongest bonds, judged by their lengths, form separate C₁₅H₁₂O₂N₂ groups, and the shortest contact between those is H–H at 2.23 Å. Between atoms other than H it is C–O at 3.20 Å.", "No moments survive from a start with parallel spins.", "The band gap is indirect, from Γ to the zone-boundary point k = (0.5, 0, 0). The least direct gap lies at the zone-boundary point k = (0, 0, 0.5). Here k is in the reciprocal axes of the conventional cell."]}, "run_times": {"relaxation_and_ground_state": ["The learned potential PET-MAD, first guess at the structure, which DFT may not use (62 atoms): 44 s on 4 vCPUs (AMD EPYC).", "r²SCAN+rVV10 single point, 2 runs (62 atoms, 16 k-points, spin-polarised): 19 to 20 s each on 16 vCPUs (AMD EPYC).", "r²SCAN+rVV10 relaxation, 4 runs (62 atoms): from 16 s (20 k-points, 2 steps) to 63 s (16 k-points, 16 steps) on 16 vCPUs (AMD EPYC), summing to 2.4 min.", "r²SCAN+rVV10 single point with band energies, 2 runs (62 atoms, 20 k-points): 19 s (bands at 25 k-points) and 28 s (bands at 55 k-points) on 16 vCPUs (AMD EPYC).", "Together these used 64 vCPU-minutes."]}}